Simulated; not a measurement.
{"formula": "Pd5Ag6", "space_group": "C2/m", "property": "orbital make-up of the electronic states", "method": {"name": "r²SCAN, with Löwdin's projections of the states", "program": "our DFT code", "known_error": "In our tests on 61 crystals, our DFT code and VASP agreed within 0.05 eV on a centre and 1 point on a share nine times in ten, but another choice of orbitals often changes a share by 10 to 60% of itself, and typically moves a centre by 0.1 eV, or by 0.3 for an early metal's d and 0.7 for a metal's p."}, "notes": ["Our DFT code projects the states on free atoms' orbitals, made orthogonal by Löwdin's method, and our own script averages over energy, so counts and shares are approximate.", "A shell's centre is the mean energy of the middle 80% of its filled states, over all its element's atoms, and its marks are the means around their 10% and 90% points. Its count includes its share of the bonds, so a formally empty shell has one too.", "Energies are from the Fermi level, and states are counted down to −12 eV. A shell may have gaps between its marks, so its centre is a mean and needn't be a level. Weight in a distant band can pull a mark far out, and the centre too.", "Densities of states are of both spins, and are converged to about 5%, except beside narrow peaks and in dips. Those at the Fermi level are averaged over about 0.1 eV, so beside a steep edge they take in its tail.", "The rest of the states lies in shells that aren't named, such as most elements' outer s, or in no orbital, as between the atoms. Most metals' empty p shells aren't projected on, so their neighbours' counts and shares take in part of that weight."], "structure": {"cell": {"a": 8.127, "b": 10.441, "c": 4.718, "beta": 113.3}, "sites": [["Pd", "2a", 0, 0, 0], ["Pd", "4g", 0, 0.2698, 0], ["Pd", "4h", 0, 0.1308, 0.5], ["Ag", "4i", 0.3111, 0, 0.8607], ["Ag", "8j", 0.1892, 0.3571, 0.6399]], "relaxed_in": "r²SCAN", "starting_structure": "a calculated one from the Alexandria database"}, "values": {"filled_shells": {"Pd 4d": {"electrons_per_atom": 9.5, "centre_eV": -2.06, "lower_mark_eV": -4.4, "upper_mark_eV": -0.7}, "Ag 4d": {"electrons_per_atom": 9.9, "centre_eV": -4.24, "lower_mark_eV": -5.4, "upper_mark_eV": -2.4}}, "states_at_the_fermi_level_per_eV_per_atom": 0.35, "mean_states_per_eV_per_atom_in_ranges_from_the_fermi_level": {"−1.5 to 0 eV": 1.38, "−0.3 to 0 eV": 0.49, "0 to 0.3 eV": 0.3, "0 to 1.5 eV": 0.27}, "shares_at_the_fermi_level_percent": {"Pd 4d": 58, "Ag 4d": 7, "the rest": 35}, "states_at_the_fermi_level_per_eV_per_atom_of_its_element": {"Pd 4d": 0.44, "Ag 4d": 0.046}}, "ground_state": {"method": "r²SCAN", "program": "our DFT code", "energy_above_hull_meV_per_atom": 81, "magnetic_order": "none"}, "notes_on_the_results": {"notes": ["Within 1.5 eV of the Fermi level the density of states, per eV and atom and averaged over about 0.1 eV, is highest (2.40) at −0.90 eV. Within 1.5 eV of the Fermi level it is lowest (0.25) at +0.85 eV."]}, "run_times": {"this_property": ["Our DFT code, r²SCAN single point with density of states (11 atoms, 288 k-points, 1,815-point k-mesh for the density of states): 78 s on 16 vCPUs (Intel Xeon)."]}}